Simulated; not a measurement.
{"formula": "YAg2SnSe4", "space_group": "P2/m", "property": "plasma frequency and Fermi velocity", "method": {"name": "r²SCAN", "program": "The DFT code and BoltzTraP2 26.3.1", "known_error": "In our tests on 28 metals, its plasma frequencies missed the measured ones by 13% in the median and were mostly too high, most of all in the magnets Fe and FeSn, at 1.7 and 2.6 times the measured."}, "notes": ["BoltzTraP2 interpolated the bands from 298 irreducible k-points. The sums over the Fermi surface are at 300 K, without spin–orbit coupling. The plasma frequency is Drude's, unscreened. All electrons are taken to have one mean free path λ, which isn't calculated. Correlations that make electrons heavier are left out."], "structure": {"cell": {"a": 6.904, "b": 4.091, "c": 7.141, "beta": 110.16}, "sites": [["Ag", "1a", 0, 0, 0], ["Ag", "1f", 0, 0.5, 0.5], ["Y", "1e", 0.5, 0.5, 0], ["Sn", "1g", 0.5, 0, 0.5], ["Se", "2m", 0.2529, 0, 0.7489], ["Se", "2n", 0.2465, 0.5, 0.248]], "relaxed_in": "r²SCAN", "starting_structure": "a calculated one from the Alexandria database"}, "values": {"plasma_frequency_eV": 3.17, "rms_fermi_velocity_1e5_m_per_s": 7.52, "resistivity_times_mean_free_path_1e-16_ohm_m2": 37.7, "lowest_plasma_frequency_eV": 2.58, "highest_plasma_frequency_eV": 3.68, "resistivity_times_mean_free_path_along_best_axis_1e-16_ohm_m2": 28.9, "resistivity_times_mean_free_path_along_worst_axis_1e-16_ohm_m2": 53.6}, "ground_state": {"method": "r²SCAN", "program": "dft", "energy_above_hull_meV_per_atom": 34, "magnetic_order": "none"}, "notes_on_the_results": {"notes": ["The plasma frequency is 3.68 eV at 4° from c, 3.14 along b and 2.58 at 4° from the normal to the bc plane, with a root mean square of 3.17. On their own k-mesh, these sums have 0.16 states per eV and atom at the Fermi level.", "The resistivity times λ is 28.9 × 10⁻¹⁶ Ω m² at 4° from c, 38.0 along b and 53.6 at 4° from the normal to the bc plane, with a harmonic mean of 37.7."]}, "run_times": {"this_property": ["r²SCAN single point with band energies, 3 runs (8 atoms, 240 k-points): from 8 s (bands at 113 k-points) to 18 s (bands at 320 k-points) on 16 vCPUs (AMD EPYC), summing to 38 s.", "BoltzTraP2, band interpolation and Boltzmann transport, 2 runs (8 atoms, 1 band): 3 s (113 irreducible k-points) and 3 s (298 irreducible k-points) on 4 vCPUs (AMD EPYC).", "Together these used 11 vCPU-minutes."]}}